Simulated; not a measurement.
{"formula": "In3GaP4", "space_group": "P-43m", "property": "point defect", "of": {"defect": "In vacancy"}, "method": {"name": "HSE06 supercell at one k-point, with the atoms held where r²SCAN left them after a search in PBEsol, and corrected for its size", "program": "VASP 6.6.1, with our DFT code for the band gap and the permittivities, and pydefect 0.10.1 for the correction", "known_error": "This sort of defect wasn't checked systematically, but donors' levels deeper than 0.1 eV were 0.3 eV from measured ones on average, and anion vacancies' 0.5 eV."}, "notes": ["At a charge of −1 or above, the vacancy's holes can bond the anions around it in many ways. So further starting structures brought those anions together, or moved one towards the empty site. The most promising new structures, if any, were also relaxed in r²SCAN, and count where it finds them clearly lower. A still lower one isn't ruled out.", "The remaining notes are on the crystal's structure and ground state.", "The gap in r²SCAN is typically 20 to 30% too narrow, by our tests."], "caution": "Some of these results are doubtful; see the notes after them.", "values": {"host_band_gap_eV": 1.57, "stable_charges": [3, 1, -3], "transition_levels": [{"charges": "+3/+1", "above_valence_band_eV": 0.37, "below_conduction_band_eV": 1.2}, {"charges": "+1/-3", "above_valence_band_eV": 1.15, "below_conduction_band_eV": 0.42}]}, "structure": {"cell": {"a": 5.792}, "sites": [["In", "3c", 0, 0.5, 0.5], ["Ga", "1a", 0, 0, 0], ["P", "4e", 0.2388, 0.2388, 0.2388]], "relaxed_in": "r²SCAN", "starting_structure": "a calculated one from the Alexandria database"}, "ground_state": {"method": "r²SCAN", "program": "our DFT code", "energy_above_hull_meV_per_atom": 19, "magnetic_order": "none"}, "notes_on_the_results": {"notes": ["Charges from +3 to −3 were calculated, in a supercell of 48 atoms whose images lie 10.0 Å apart. There, at one mean-value k-point, away from Γ, VASP relaxed 41 defect structures with PBEsol, and then, with r²SCAN, the best at each charge that the defect held. A relaxation stops, often at its first step in the second functional, once it is predicted to gain under 4 meV more in the first or 8 meV in the second, and that gain is counted. One that runs out of steps may have up to 50 meV left. The size correction (after Kumagai and Oba) uses a static permittivity of 12.5.", "VASP then ran HSE06 on seven of the defect's structures and on the perfect cell, with the atoms held. Those are the states that were stable in r²SCAN or might become so, and the hybrid hasn't tested any other charge. The valence-band top is the perfect cell's highest level, moved by r²SCAN's step from its k-point to the true top, and the gap of 1.6 eV is HSE06's by our DFT code.", "A hybrid can put a charge's structures and spins in another order than r²SCAN does, and tends to favour bonds between anions. So any other one that r²SCAN had relaxed was to be repeated too, if by r²SCAN's differences of energy it would come within 0.2 eV of being stable in HSE06, or within 0.8 eV where it has more such bonds than r²SCAN's choice. That added one run, at a charge of −1. For the charge of −1, a state with three more such bonds and no unpaired electron lies 0.14 eV below the first one that HSE06 ran, and takes its place. r²SCAN had put it 0.06 eV above its own choice.", "As the Fermi level rises through the gap, the defect's charge goes from +3 to +1, then −3. (+3/+1) lies 0.37 eV above the valence-band top and 1.20 eV below the conduction-band bottom. It takes more than one electron at once (negative U), and there the charge +2 lies 0.27 eV higher. (+1/−3) lies 1.15 eV above the valence-band top and 0.42 eV below the conduction-band bottom. It takes more than one electron at once (negative U), and there the charge 0 lies 0.24 eV higher, −1 lies 0.48 eV higher and −2 lies 0.23 eV higher.", "At a charge of −3, its 4 nearest P (at first 2.55 Å away) move about 0.25 Å inwards. At a charge of +1, one P atom nearby moves 2.6 Å, into the empty site, and then has 3 P at 2.26 to 2.28 Å. At a charge of +3, one P atom nearby moves 2.6 Å, into the empty site, and then has 3 P at 2.24 to 2.27 Å.", "At a charge of +1 and +3 it has in effect become P on In's site beside a vacancy of P. No barrier to that change was calculated, so a plain vacancy may persist, with other levels. Only the nearest neighbours are listed, so longer bonds may be left out."]}, "run_times": {"this_property": ["Our DFT code, r²SCAN single point (8 atoms, 54 k-points): 4 s on 4 vCPUs (Intel Xeon 6975P-C).", "Our DFT code, HSE06 single point with band energies (8 atoms, 5×5×5 k-mesh, bands at 2 k-points): 37 s on 16 vCPUs (AMD EPYC).", "Our DFT code, r²SCAN single point with band energies (8 atoms, 5×5×5 k-mesh, bands at 4 k-points): 7 s on 4 vCPUs (AMD EPYC).", "Our DFT code, r²SCAN DFPT Γ-point phonons, permittivity and Born charges with their ground state (8 atoms, 108 k-points, 500-point k-mesh for the density and further k-points of its own for the field's response): 28 s on 16 vCPUs (AMD EPYC).", "pydefect, finite-size charge corrections, 54 runs: 2 to 5 s each on 4 vCPUs, summing to 1.9 min.", "Its runs, timed or not, include those on the perfect crystal, and the semilocal search for the defect's structures."]}}